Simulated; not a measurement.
{"formula": "V4AgGaC2", "space_group": "P-6m2", "property": "electric field gradients and quadrupole couplings", "method": {"name": "r²SCAN", "program": "dft", "known_error": "In our tests on 74 crystals, 83 quadrupole couplings of various elements lay typically 10% from the measured ones, and within 25% four times in five, though small ones can be far off."}, "notes": ["The gradients are for atoms at rest. Vzz is the tensor's principal value of largest size. A coupling is the size of eQVzz/h, for the isotope's tabulated quadrupole moment Q (Stone, IAEA, INDC(NDS)-0833, 2021). A site's number counts its element's sites in the structure's order."], "caution": "Some of these results are doubtful; see the notes after them.", "structure": {"cell": {"a": 2.915, "c": 13.192}, "sites": [["V", "2g", 0, 0, 0.3405], ["V", "2h", "1/3", "2/3", 0.1761], ["Ag", "1a", 0, 0, 0], ["Ga", "1d", "1/3", "2/3", 0.5], ["C", "2i", "2/3", "1/3", 0.2565]], "relaxed_in": "r²SCAN", "starting_structure": "a calculated one from the Open Quantum Materials Database"}, "values": {"sites": {"V1": {"Vzz_1e21_V_per_m2": 1.0, "asymmetry": 0.0, "isotope": "51V", "quadrupole_coupling_size_MHz": 1.26, "highest_NQR_line_MHz": 0.271}, "V2": {"Vzz_1e21_V_per_m2": 3.41, "asymmetry": 0.0, "isotope": "51V", "quadrupole_coupling_size_MHz": 4.28, "highest_NQR_line_MHz": 0.918}, "Ag": {"Vzz_1e21_V_per_m2": -6.84, "asymmetry": 0.0}, "Ga": {"Vzz_1e21_V_per_m2": -13.2, "asymmetry": 0.0, "Vzz_axis": "along c", "isotope": "69Ga", "quadrupole_coupling_size_MHz": 54.7, "highest_NQR_line_MHz": 27.3}, "C": {"Vzz_1e21_V_per_m2": 0.1, "asymmetry": 0.0}}}, "ground_state": {"method": "r²SCAN", "program": "dft", "energy_above_hull_meV_per_atom": 76, "magnetic_order": "none"}, "notes_on_the_results": {"notes": ["By Löwdin's projections, Ga's p orbital along the axis of Vzz holds 1.03 electrons, and the two across it 0.68 each on average. These counts move charge from anions to cations, so they compare only between sites with like neighbours, and to about 0.03 electron. In our tests such counts followed large changes of a gradient, but not always those of about 10%.", "At V1, V2, Ag and C, a coarser mesh of k-points may change the gradient by up to a quarter, or by 0.04 × 10²¹ V/m² where it is small."]}, "run_times": {"this_property": ["r²SCAN single point with electric field gradients (8 atoms, 5,488 k-points): 21 s on 16 vCPUs (AMD EPYC).", "r²SCAN single point with electric field gradients (8 atoms, 2,420 k-points): 32 s on 4 vCPUs (AMD EPYC).", "r²SCAN single point (8 atoms, 1,156 k-points): 22 s on 4 vCPUs (AMD EPYC).", "Together these used 9.2 vCPU-minutes."]}}